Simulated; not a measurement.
{"material": "amorphous Al₀.₈Si₀.₂O₀.₉₇N₀.₄₂ on 4H-SiC", "family": "amorphous insulators on GaN and silicon carbide", "design": {"channel": "4H-SiC", "host": "Al", "guest": "Si", "share": 0.2, "nitrogen": 0.3}, "what": "one periodic stack of amorphous Al₀.₈Si₀.₂O₀.₉₇N₀.₄₂ and 4H-SiC(0001), with two interfaces", "formula": "Al40C120H24N24O56Si130", "method": "Quenched from the melt with the learned potential PET-MAD, and partly relaxed in r²SCAN with the channel's inner planes held. The barriers use this stack's line-up, HSE06 edges for the channel, and dielectric-dependent PBE0 edges for the vibrating glass. The channel is two mirrored halves, whose backs are capped with hydrogen and face each other across a gap.", "check_against_measurements": {"summary": "Barriers for holes were compared with 18 photoemission values from three groups, mostly of simple oxides on GaN. A change of insulator within one group's values was 0.63 eV off, against 1.03 eV for predicting no change, but among the metal oxides alone it was hardly better than predicting no change. Barriers for electrons failed the same check (1.6 eV off, no better than no change), and oxynitrides, the interface's own dipole and the other properties are unchecked.", "properties": {"barrier for holes": {"bar": "missed, with an error in a change of 0.63 eV, where 0.5 was allowed and predicting no change gives 1.03", "least_change_taken_as_resolved": "0.65 eV"}}, "failed": {"barrier for electrons": "an error in a change of 1.63 eV, against a bar of 0.50 and 1.60 for predicting no change"}}, "known_limit": "Against 12 measured cases on GaN and SiC, ten of this method's conduction edges were within about 0.8 eV, as often high as low. MgO's was about 3 eV too low, and that of an oxide of Al and Ti 1.5 eV too high. So a change in the barrier for electrons between insulators was no better than predicting none.", "caveats": ["By our own rule, a cell is partly crystallised if its cations' strongest Bragg peak is over half a perfect crystal's. Glassy ones have 0.15 to 0.4 of it, and some lie between.", "The hybrid's gaps of these glasses can miss those of real films by about 2 eV either way. Silica's is 9.9 eV against a measured 8.9 (Afanas'ev and Stesmans, 2000), and MgO's barriers on GaN are 2.3 eV for holes and 0.1 for electrons, against a measured 1.2 and 2.8 (Supardan and colleagues, 2019)."], "against_photoemission": "This very pair wasn't compared. In the check's Al₂O₃ on 4H-SiC, the insulator's conduction edge over the channel's valence edge is 0.82 eV below one group's measured value, and the barrier for holes is 0.71 eV above one group's measured value. Nitrogen moves the valence edge, and this design may miss by another amount.", "quench_ps": 13.8, "partly_crystallised": false, "strongest_bragg_peak_of_the_cations": 0.204, "barriers_ev": {"electrons": 0.917, "holes": 1.849}, "r2scan_gap_at_one_k_point_ev": 2.54, "largest_force_left_ev_angstrom": 0.122, "structure_from_learned_potential": {"lattice_angstrom": [[9.228, 5.328, 0.0], [-9.228, 5.328, 0.0], [0.0, 0.0, 45.529]], "sites_fractional": [["Si", 0.0038, 0.5079, 0.6015], ["Si", 0.1711, 0.8324, 0.6047], ["Si", 0.005, 0.0013, 0.5995], ["Si", 0.1757, 0.3409, 0.6013], ["Si", 0.3361, 0.6655, 0.6019], ["Si", 0.3433, 0.1717, 0.604], ["Si", 0.5036, 0.5027, 0.6018], ["Si", 0.6709, 0.836, 0.5988], ["Si", 0.5012, 0.0017, 0.6017], ["Si", 0.6736, 0.3418, 0.6032], ["Si", 0.8342, 0.6704, 0.6002], ["Si", 0.8407, 0.1704, 0.6027], ["C", 0.1712, 0.67, 0.5881], ["C", 0.3351, 0.0014, 0.5894], ["C", 0.1728, 0.1697, 0.5888], ["C", 0.3382, 0.5027, 0.5869], ["C", 0.5032, 0.8369, 0.588], ["C", 0.5061, 0.3366, 0.5882], ["C", 0.6681, 0.6691, 0.5868], ["C", 0.8381, 0.0046, 0.5873], ["C", 0.6717, 0.1702, 0.5903], ["C", 0.836, 0.5044, 0.5875], ["C", 0.0056, 0.8349, 0.5883], ["C", 0.0036, 0.3372, 0.589], ["Si", 0.1674, 0.6675, 0.5469], ["Si", 0.3331, 1.0, 0.5473], ["Si", 0.1685, 0.1675, 0.5469], ["Si", 0.3339, 0.5002, 0.5463], ["Si", 0.4998, 0.8336, 0.5464], ["Si", 0.501, 0.3337, 0.547], ["Si", 0.6662, 0.6663, 0.5459], ["Si", 0.8341, 0.0013, 0.5459], ["Si", 0.6676, 0.1674, 0.5472], ["Si", 0.8332, 0.5006, 0.5464], ["Si", 0.0017, 0.8334, 0.5466], ["Si", 0.0005, 0.3339, 0.5469], ["C", 0.1667, 0.5, 0.5329], ["C", 0.3333, 0.8333, 0.5329], ["C", 0.1667, 1.0, 0.5329], ["C", 0.3333, 0.3333, 0.5329], ["C", 0.5, 0.6667, 0.5329], ["C", 0.5, 0.1667, 0.5329], ["C", 0.6667, 0.5, 0.5329], ["C", 0.8333, 0.8333, 0.5329], ["C", 0.6667, 1.0, 0.5329], ["C", 0.8333, 0.3333, 0.5329], ["C", 0.0, 0.6667, 0.5329], ["C", 0.0, 0.1667, 0.5329], ["Si", 0.1667, 0.5, 0.4913], ["Si", 0.3333, 0.8333, 0.4913], ["Si", 0.1667, 1.0, 0.4913], ["Si", 0.3333, 0.3333, 0.4913], ["Si", 0.5, 0.6667, 0.4913], ["Si", 0.5, 0.1667, 0.4913], ["Si", 0.6667, 0.5, 0.4913], ["Si", 0.8333, 0.8333, 0.4913], ["Si", 0.6667, 1.0, 0.4913], ["Si", 0.8333, 0.3333, 0.4913], ["Si", 0.0, 0.6667, 0.4913], ["Si", 0.0, 0.1667, 0.4913], ["C", 0.1667, 0.6667, 0.4774], ["C", 0.3333, 0.0, 0.4774], ["C", 0.1667, 0.1667, 0.4774], ["C", 0.3333, 0.5, 0.4774], ["C", 0.5, 0.8333, 0.4774], ["C", 0.5, 0.3333, 0.4774], ["C", 0.6667, 0.6667, 0.4774], ["C", 0.8333, 0.0, 0.4774], ["C", 0.6667, 0.1667, 0.4774], ["C", 0.8333, 0.5, 0.4774], ["C", 0.0, 0.8333, 0.4774], ["C", 0.0, 0.3333, 0.4774], ["Si", 0.1667, 0.6667, 0.436], ["Si", 0.3333, 0.0, 0.436], ["Si", 0.1667, 0.1667, 0.436], ["Si", 0.3333, 0.5, 0.436], ["Si", 0.5, 0.8333, 0.436], ["Si", 0.5, 0.3333, 0.436], ["Si", 0.6667, 0.6667, 0.436], ["Si", 0.8333, 0.0, 0.436], ["Si", 0.6667, 0.1667, 0.436], ["Si", 0.8333, 0.5, 0.436], ["Si", 0.0, 0.8333, 0.436], ["Si", 0.0, 0.3333, 0.436], ["C", 1.0, 0.5, 0.4223], ["C", 0.1667, 0.8333, 0.4223], ["C", 0.0, 0.0, 0.4223], ["C", 0.1667, 0.3333, 0.4223], ["C", 0.3333, 0.6667, 0.4223], ["C", 0.3333, 0.1667, 0.4223], ["C", 0.5, 0.5, 0.4223], ["C", 0.6667, 0.8333, 0.4223], ["C", 0.5, 1.0, 0.4223], ["C", 0.6667, 0.3333, 0.4223], ["C", 0.8333, 0.6667, 0.4223], ["C", 0.8333, 0.1667, 0.4223], ["Si", 1.0, 0.5, 0.3807], ["Si", 0.1667, 0.8333, 0.3807], ["Si", 0.0, 0.0, 0.3807], ["Si", 0.1667, 0.3333, 0.3807], ["Si", 0.3333, 0.6667, 0.3807], ["Si", 0.3333, 0.1667, 0.3807], ["Si", 0.5, 0.5, 0.3807], ["Si", 0.6667, 0.8333, 0.3807], ["Si", 0.5, 1.0, 0.3807], ["Si", 0.6667, 0.3333, 0.3807], ["Si", 0.8333, 0.6667, 0.3807], ["Si", 0.8333, 0.1667, 0.3807], ["C", 0.1667, 0.6667, 0.3668], ["C", 0.3333, 0.0, 0.3668], ["C", 0.1667, 0.1667, 0.3668], ["C", 0.3333, 0.5, 0.3668], ["C", 0.5, 0.8333, 0.3668], ["C", 0.5, 0.3333, 0.3668], ["C", 0.6667, 0.6667, 0.3668], ["C", 0.8333, 0.0, 0.3668], ["C", 0.6667, 0.1667, 0.3668], ["C", 0.8333, 0.5, 0.3668], ["C", 0.0, 0.8333, 0.3668], ["C", 0.0, 0.3333, 0.3668], ["H", 0.1667, 0.6667, 0.3433], ["H", 0.3333, 0.0, 0.3433], ["H", 0.1667, 0.1667, 0.3433], ["H", 0.3333, 0.5, 0.3433], ["H", 0.5, 0.8333, 0.3433], ["H", 0.5, 0.3333, 0.3433], ["H", 0.6667, 0.6667, 0.3433], ["H", 0.8333, 0.0, 0.3433], ["H", 0.6667, 0.1667, 0.3433], ["H", 0.8333, 0.5, 0.3433], ["H", 0.0, 0.8333, 0.3433], ["H", 0.0, 0.3333, 0.3433], ["Si", 0.9933, 0.4962, 0.9988], ["Si", 0.1612, 0.8336, 0.0004], ["Si", 0.9981, 0.9992, 0.0005], ["Si", 0.1653, 0.3333, 1.0], ["Si", 0.3325, 0.6795, 0.9956], ["Si", 0.3285, 0.1694, 0.0019], ["Si", 0.5005, 0.5089, 0.9986], ["Si", 0.6656, 0.8365, 0.9991], ["Si", 0.4978, 0.0072, 0.0], ["Si", 0.6594, 0.3359, 0.0005], ["Si", 0.8271, 0.6637, 0.9987], ["Si", 0.8329, 0.1681, 0.0007], ["C", 0.1618, 0.6659, 0.0118], ["C", 0.3289, 0.0013, 0.0141], ["C", 0.1636, 0.168, 0.0151], ["C", 0.3316, 0.5071, 0.0109], ["C", 0.4985, 0.8394, 0.013], ["C", 0.495, 0.3377, 0.0139], ["C", 0.6647, 0.6692, 0.014], ["C", 0.832, 0.0017, 0.0135], ["C", 0.6653, 0.1706, 0.0133], ["C", 0.8295, 0.4983, 0.0134], ["C", 0.9949, 0.8308, 0.0139], ["C", 0.9997, 0.3351, 0.0137], ["Si", 0.166, 0.6661, 0.0545], ["Si", 0.3323, 0.9998, 0.0556], ["Si", 0.1661, 0.1669, 0.0559], ["Si", 0.3336, 0.5023, 0.0541], ["Si", 0.4995, 0.8341, 0.0546], ["Si", 0.4992, 0.3349, 0.0555], ["Si", 0.6663, 0.667, 0.055], ["Si", 0.8328, 0.9999, 0.0551], ["Si", 0.6664, 0.1671, 0.0552], ["Si", 0.8329, 0.4998, 0.055], ["Si", 0.9988, 0.8325, 0.0552], ["Si", 0.0003, 0.3338, 0.0553], ["C", 0.1667, 0.5, 0.069], ["C", 0.3333, 0.8333, 0.069], ["C", 0.1667, 1.0, 0.069], ["C", 0.3333, 0.3333, 0.069], ["C", 0.5, 0.6667, 0.069], ["C", 0.5, 0.1667, 0.069], ["C", 0.6667, 0.5, 0.069], ["C", 0.8333, 0.8333, 0.069], ["C", 0.6667, 1.0, 0.069], ["C", 0.8333, 0.3333, 0.069], ["C", 0.0, 0.6667, 0.069], ["C", 0.0, 0.1667, 0.069], ["Si", 0.1667, 0.5, 0.1106], ["Si", 0.3333, 0.8333, 0.1106], ["Si", 0.1667, 1.0, 0.1106], ["Si", 0.3333, 0.3333, 0.1106], ["Si", 0.5, 0.6667, 0.1106], ["Si", 0.5, 0.1667, 0.1106], ["Si", 0.6667, 0.5, 0.1106], ["Si", 0.8333, 0.8333, 0.1106], ["Si", 0.6667, 1.0, 0.1106], ["Si", 0.8333, 0.3333, 0.1106], ["Si", 0.0, 0.6667, 0.1106], ["Si", 0.0, 0.1667, 0.1106], ["C", 0.1667, 0.6667, 0.1245], ["C", 0.3333, 0.0, 0.1245], ["C", 0.1667, 0.1667, 0.1245], ["C", 0.3333, 0.5, 0.1245], ["C", 0.5, 0.8333, 0.1245], ["C", 0.5, 0.3333, 0.1245], ["C", 0.6667, 0.6667, 0.1245], ["C", 0.8333, 0.0, 0.1245], ["C", 0.6667, 0.1667, 0.1245], ["C", 0.8333, 0.5, 0.1245], ["C", 0.0, 0.8333, 0.1245], ["C", 0.0, 0.3333, 0.1245], ["Si", 0.1667, 0.6667, 0.1659], ["Si", 0.3333, 0.0, 0.1659], ["Si", 0.1667, 0.1667, 0.1659], ["Si", 0.3333, 0.5, 0.1659], ["Si", 0.5, 0.8333, 0.1659], ["Si", 0.5, 0.3333, 0.1659], ["Si", 0.6667, 0.6667, 0.1659], ["Si", 0.8333, 0.0, 0.1659], ["Si", 0.6667, 0.1667, 0.1659], ["Si", 0.8333, 0.5, 0.1659], ["Si", 0.0, 0.8333, 0.1659], ["Si", 0.0, 0.3333, 0.1659], ["C", 1.0, 0.5, 0.1796], ["C", 0.1667, 0.8333, 0.1796], ["C", 0.0, 0.0, 0.1796], ["C", 0.1667, 0.3333, 0.1796], ["C", 0.3333, 0.6667, 0.1796], ["C", 0.3333, 0.1667, 0.1796], ["C", 0.5, 0.5, 0.1796], ["C", 0.6667, 0.8333, 0.1796], ["C", 0.5, 1.0, 0.1796], ["C", 0.6667, 0.3333, 0.1796], ["C", 0.8333, 0.6667, 0.1796], ["C", 0.8333, 0.1667, 0.1796], ["Si", 1.0, 0.5, 0.2212], ["Si", 0.1667, 0.8333, 0.2212], ["Si", 0.0, 0.0, 0.2212], ["Si", 0.1667, 0.3333, 0.2212], ["Si", 0.3333, 0.6667, 0.2212], ["Si", 0.3333, 0.1667, 0.2212], ["Si", 0.5, 0.5, 0.2212], ["Si", 0.6667, 0.8333, 0.2212], ["Si", 0.5, 1.0, 0.2212], ["Si", 0.6667, 0.3333, 0.2212], ["Si", 0.8333, 0.6667, 0.2212], ["Si", 0.8333, 0.1667, 0.2212], ["C", 0.1667, 0.6667, 0.2351], ["C", 0.3333, 0.0, 0.2351], ["C", 0.1667, 0.1667, 0.2351], ["C", 0.3333, 0.5, 0.2351], ["C", 0.5, 0.8333, 0.2351], ["C", 0.5, 0.3333, 0.2351], ["C", 0.6667, 0.6667, 0.2351], ["C", 0.8333, 0.0, 0.2351], ["C", 0.6667, 0.1667, 0.2351], ["C", 0.8333, 0.5, 0.2351], ["C", 0.0, 0.8333, 0.2351], ["C", 0.0, 0.3333, 0.2351], ["H", 0.1667, 0.6667, 0.2586], ["H", 0.3333, 0.0, 0.2586], ["H", 0.1667, 0.1667, 0.2586], ["H", 0.3333, 0.5, 0.2586], ["H", 0.5, 0.8333, 0.2586], ["H", 0.5, 0.3333, 0.2586], ["H", 0.6667, 0.6667, 0.2586], ["H", 0.8333, 0.0, 0.2586], ["H", 0.6667, 0.1667, 0.2586], ["H", 0.8333, 0.5, 0.2586], ["H", 0.0, 0.8333, 0.2586], ["H", 0.0, 0.3333, 0.2586], ["N", 0.1868, 0.3422, 0.6392], ["Si", 0.6643, 0.6744, 0.8878], ["N", 0.3642, 0.1853, 0.6415], ["Al", 0.0424, 0.1701, 0.6532], ["O", 0.3558, 0.1831, 0.8076], ["O", 0.6141, 0.1474, 0.6854], ["O", 0.4614, 0.8753, 0.792], ["O", 0.946, 0.0527, 0.7437], ["Al", 0.0353, 0.4384, 0.8737], ["O", 0.5505, 0.8405, 0.6864], ["O", 0.8443, 0.2912, 0.8663], ["O", 0.2749, 0.3247, 0.7524], ["Al", 0.4125, 0.6059, 0.8736], ["O", 0.4643, 0.0122, 0.8442], ["Al", 0.5892, 0.9503, 0.7152], ["Si", 0.603, 0.4526, 0.7462], ["O", 0.6155, 0.8597, 0.748], ["Si", 0.9197, 0.0273, 0.7071], ["N", 0.8641, 0.8675, 0.6915], ["O", 0.7429, 0.2755, 0.9231], ["O", 0.7906, 0.0589, 0.8364], ["N", 0.0265, 0.4329, 0.8285], ["O", 0.9953, 0.5656, 0.737], ["O", 0.5177, 0.5318, 0.9618], ["O", 0.1654, 0.1516, 0.916], ["Al", 0.895, 0.198, 0.7504], ["N", 0.5377, 0.5403, 0.8596], ["Al", 0.1923, 0.3138, 0.7163], ["O", 0.9755, 0.4669, 0.9621], ["O", 0.9973, 0.5215, 0.6369], ["O", 0.884, 0.1671, 0.7883], ["Al", 0.6951, 0.2981, 0.7112], ["O", 0.6328, 0.3365, 0.9647], ["O", 0.5188, 0.2478, 0.8642], ["O", 0.4996, 0.4968, 0.6373], ["N", 0.5503, 0.5651, 0.7571], ["N", 0.0649, 0.1666, 0.6918], ["Al", 0.3646, 0.5107, 0.7689], ["Al", 0.5118, 0.1859, 0.8274], ["N", 0.7456, 0.7916, 0.802], ["Al", 0.0511, 0.625, 0.8279], ["O", 0.933, 0.647, 0.6814], ["O", 0.9922, 0.6891, 0.797], ["Al", 0.4475, 0.1033, 0.664], ["Si", 0.1819, 0.4165, 0.8291], ["Si", 0.7963, 0.2065, 0.897], ["O", 0.8642, 0.1672, 0.6411], ["Al", 0.3884, 0.0579, 0.8745], ["O", 0.2282, 0.4842, 0.865], ["Al", 0.8632, 0.0069, 0.8071], ["Si", 0.0238, 0.4771, 0.7117], ["N", 0.6855, 0.2569, 0.8111], ["Al", 0.1266, 0.7196, 0.6731], ["O", 0.5122, 0.2789, 0.7585], ["Al", 0.6302, 0.7014, 0.8342], ["O", 0.0247, 0.574, 0.8906], ["O", 0.4801, 0.0295, 0.964], ["Al", 0.9229, 0.6296, 0.7624], ["Al", 0.7006, 0.7514, 0.7616], ["O", 0.1608, 0.8357, 0.9633], ["O", 0.511, 0.7778, 0.8477], ["Al", 0.9232, 0.7919, 0.8189], ["O", 0.159, 0.3027, 0.964], ["Al", 0.1847, 0.1116, 0.8296], ["Si", 0.1569, 0.1585, 0.9505], ["Al", 0.3312, 0.8736, 0.9442], ["O", 0.6379, 0.4252, 0.7128], ["Al", 0.327, 0.1943, 0.7688], ["O", 0.697, 0.3555, 0.6391], ["O", 0.941, 0.6882, 0.8483], ["Al", 0.4723, 0.181, 0.9405], ["Al", 0.9485, 0.7723, 0.7085], ["N", 0.0199, 0.9994, 0.9633], ["Al", 0.5072, 0.6951, 0.9455], ["O", 0.7425, 0.2333, 0.7444], ["O", 0.3196, 0.1745, 0.9645], ["N", 0.4213, 0.9269, 0.7338], ["N", 0.349, 0.6684, 0.6387], ["Si", 0.4389, 0.8175, 0.7591], ["Al", 0.2519, 0.5185, 0.6644], ["N", 0.8271, 0.6549, 0.9614], ["O", 0.7479, 0.4785, 0.7659], ["Al", 0.8493, 0.4897, 0.6594], ["O", 0.8407, 0.1806, 0.9647], ["O", 0.3335, 0.6457, 0.7555], ["Al", 0.9314, 0.6669, 0.8878], ["O", 0.7906, 0.0784, 0.7063], ["N", 0.0276, 0.9842, 0.8042], ["N", 0.5269, 0.6829, 0.9062], ["O", 0.2291, 0.7282, 0.8353], ["O", 0.824, 0.6801, 0.6359], ["Al", 0.827, 0.8295, 0.6534], ["Al", 0.5667, 0.4064, 0.8832], ["Al", 0.6955, 0.9345, 0.8649], ["O", 0.6597, 0.8316, 0.9638], ["O", 0.3618, 0.0897, 0.6973], ["N", 0.1601, 0.5783, 0.6889], ["O", 0.3148, 0.4991, 0.8063], ["Al", 0.9852, 0.8199, 0.9488], ["O", 0.5123, 0.3405, 0.9194], ["Al", 0.0335, 0.954, 0.7634], ["O", 0.9675, 0.2948, 0.9126], ["Al", 0.7943, 0.1921, 0.6749], ["Si", 0.2909, 0.9702, 0.7232], ["N", 0.3508, 0.715, 0.9581], ["Al", 0.1643, 0.0039, 0.8993], ["Al", 0.6767, 0.2903, 0.7746], ["N", 0.3514, 0.0121, 0.9145], ["O", 0.6775, 0.8411, 0.6358], ["O", 0.0468, 0.3505, 0.7308], ["N", 0.8655, 0.3733, 0.6903], ["Al", 0.4033, 0.8429, 0.8276], ["O", 0.3232, 0.4226, 0.6886], ["N", 0.736, 0.5723, 0.9011], ["Al", 0.5085, 0.826, 0.6512], ["O", 0.0185, 0.8299, 0.9102], ["O", 0.1735, 0.8276, 0.6407], ["Al", 0.3609, 0.3467, 0.6556], ["O", 0.1456, 0.8388, 0.7051], ["Si", 0.8926, 0.319, 0.9435], ["Al", 0.8412, 0.2481, 0.8251], ["O", 0.6971, 0.037, 0.8943], ["N", 0.8906, 0.7729, 0.7477], ["O", 0.9843, 0.9957, 0.6363], ["N", 0.2139, 0.0318, 0.8616], ["N", 0.768, 0.8126, 0.8644], ["O", 0.4985, 0.9905, 0.639], ["N", 0.2164, 0.0243, 0.7502], ["Al", 0.6629, 0.5002, 0.9419], ["O", 0.1388, 0.2496, 0.8316]]}, "structure_after_r2scan": {"lattice_angstrom": [[9.228, 5.328, 0.0], [-9.228, 5.328, 0.0], [0.0, 0.0, 45.529]], "sites_fractional": [["Si", 0.003, 0.5053, 0.6017], ["Si", 0.1697, 0.8295, 0.6048], ["Si", 0.0036, 0.9984, 0.5997], ["Si", 0.1747, 0.3381, 0.6015], ["Si", 0.3341, 0.662, 0.6021], ["Si", 0.3427, 0.1688, 0.6044], ["Si", 0.5031, 0.5002, 0.6019], ["Si", 0.6702, 0.8337, 0.5992], ["Si", 0.5002, 0.9987, 0.602], ["Si", 0.6732, 0.3392, 0.6033], ["Si", 0.8335, 0.6681, 0.6004], ["Si", 0.8397, 0.1677, 0.6026], ["C", 0.17, 0.6674, 0.5882], ["C", 0.3345, 0.9988, 0.5896], ["C", 0.1718, 0.1671, 0.589], ["C", 0.3374, 0.5002, 0.587], ["C", 0.5023, 0.8341, 0.5882], ["C", 0.5056, 0.3344, 0.5883], ["C", 0.6673, 0.667, 0.587], ["C", 0.8371, 0.0021, 0.5874], ["C", 0.6706, 0.1675, 0.5905], ["C", 0.8357, 0.5023, 0.5876], ["C", 0.005, 0.833, 0.5884], ["C", 0.003, 0.3352, 0.5892], ["Si", 0.1672, 0.6671, 0.5469], ["Si", 0.3329, 0.9996, 0.5474], ["Si", 0.1683, 0.1669, 0.547], ["Si", 0.3338, 0.4998, 0.5464], ["Si", 0.4997, 0.8332, 0.5465], ["Si", 0.5011, 0.3335, 0.5471], ["Si", 0.666, 0.6659, 0.546], ["Si", 0.8339, 0.0009, 0.5461], ["Si", 0.6674, 0.167, 0.5473], ["Si", 0.8332, 0.5004, 0.5465], ["Si", 0.0016, 0.833, 0.5467], ["Si", 0.0004, 0.3337, 0.547], ["C", 0.1667, 0.5, 0.5329], ["C", 0.3333, 0.8333, 0.5329], ["C", 0.1667, 1.0, 0.5329], ["C", 0.3333, 0.3333, 0.5329], ["C", 0.5, 0.6667, 0.5329], ["C", 0.5, 0.1667, 0.5329], ["C", 0.6667, 0.5, 0.5329], ["C", 0.8333, 0.8333, 0.5329], ["C", 0.6667, 1.0, 0.5329], ["C", 0.8333, 0.3333, 0.5329], ["C", 0.0, 0.6667, 0.5329], ["C", 0.0, 0.1667, 0.5329], ["Si", 0.1667, 0.5, 0.4913], ["Si", 0.3333, 0.8333, 0.4913], ["Si", 0.1667, 1.0, 0.4913], ["Si", 0.3333, 0.3333, 0.4913], ["Si", 0.5, 0.6667, 0.4913], ["Si", 0.5, 0.1667, 0.4913], ["Si", 0.6667, 0.5, 0.4913], ["Si", 0.8333, 0.8333, 0.4913], ["Si", 0.6667, 1.0, 0.4913], ["Si", 0.8333, 0.3333, 0.4913], ["Si", 0.0, 0.6667, 0.4913], ["Si", 0.0, 0.1667, 0.4913], ["C", 0.1667, 0.6667, 0.4774], ["C", 0.3333, 0.0, 0.4774], ["C", 0.1667, 0.1667, 0.4774], ["C", 0.3333, 0.5, 0.4774], ["C", 0.5, 0.8333, 0.4774], ["C", 0.5, 0.3333, 0.4774], ["C", 0.6667, 0.6667, 0.4774], ["C", 0.8333, 0.0, 0.4774], ["C", 0.6667, 0.1667, 0.4774], ["C", 0.8333, 0.5, 0.4774], ["C", 0.0, 0.8333, 0.4774], ["C", 0.0, 0.3333, 0.4774], ["Si", 0.1667, 0.6667, 0.436], ["Si", 0.3333, 0.0, 0.436], ["Si", 0.1667, 0.1667, 0.436], ["Si", 0.3333, 0.5, 0.436], ["Si", 0.5, 0.8333, 0.436], ["Si", 0.5, 0.3333, 0.436], ["Si", 0.6667, 0.6667, 0.436], ["Si", 0.8333, 0.0, 0.436], ["Si", 0.6667, 0.1667, 0.436], ["Si", 0.8333, 0.5, 0.436], ["Si", 0.0, 0.8333, 0.436], ["Si", 0.0, 0.3333, 0.436], ["C", 1.0, 0.5, 0.4223], ["C", 0.1667, 0.8333, 0.4223], ["C", 0.0, 0.0, 0.4223], ["C", 0.1667, 0.3333, 0.4223], ["C", 0.3333, 0.6667, 0.4223], ["C", 0.3333, 0.1667, 0.4223], ["C", 0.5, 0.5, 0.4223], ["C", 0.6667, 0.8333, 0.4223], ["C", 0.5, 1.0, 0.4223], ["C", 0.6667, 0.3333, 0.4223], ["C", 0.8333, 0.6667, 0.4223], ["C", 0.8333, 0.1667, 0.4223], ["Si", 1.0, 0.5, 0.3807], ["Si", 0.1667, 0.8333, 0.3807], ["Si", 0.0, 0.0, 0.3807], ["Si", 0.1667, 0.3333, 0.3807], ["Si", 0.3333, 0.6667, 0.3807], ["Si", 0.3333, 0.1667, 0.3807], ["Si", 0.5, 0.5, 0.3807], ["Si", 0.6667, 0.8333, 0.3807], ["Si", 0.5, 1.0, 0.3807], ["Si", 0.6667, 0.3333, 0.3807], ["Si", 0.8333, 0.6667, 0.3807], ["Si", 0.8333, 0.1667, 0.3807], ["C", 0.1667, 0.6667, 0.3668], ["C", 0.3333, 0.0, 0.3668], ["C", 0.1667, 0.1667, 0.3668], ["C", 0.3333, 0.5, 0.3668], ["C", 0.5, 0.8333, 0.3668], ["C", 0.5, 0.3333, 0.3668], ["C", 0.6667, 0.6667, 0.3668], ["C", 0.8333, 0.0, 0.3668], ["C", 0.6667, 0.1667, 0.3668], ["C", 0.8333, 0.5, 0.3668], ["C", 0.0, 0.8333, 0.3668], ["C", 0.0, 0.3333, 0.3668], ["H", 0.1667, 0.6667, 0.3433], ["H", 0.3333, 0.0, 0.3433], ["H", 0.1667, 0.1667, 0.3433], ["H", 0.3333, 0.5, 0.3433], ["H", 0.5, 0.8333, 0.3433], ["H", 0.5, 0.3333, 0.3433], ["H", 0.6667, 0.6667, 0.3433], ["H", 0.8333, 0.0, 0.3433], ["H", 0.6667, 0.1667, 0.3433], ["H", 0.8333, 0.5, 0.3433], ["H", 0.0, 0.8333, 0.3433], ["H", 0.0, 0.3333, 0.3433], ["Si", 0.9924, 0.4935, 0.999], ["Si", 0.1611, 0.8315, 0.0007], ["Si", 0.9974, 0.9968, 0.0006], ["Si", 0.1647, 0.3304, 0.0001], ["Si", 0.3318, 0.6763, 0.9959], ["Si", 0.3283, 0.1673, 0.0022], ["Si", 0.5, 0.506, 0.9991], ["Si", 0.6644, 0.8342, 0.9993], ["Si", 0.4975, 0.0048, 0.0004], ["Si", 0.6594, 0.3335, 0.0008], ["Si", 0.8264, 0.6614, 0.999], ["Si", 0.8324, 0.1659, 0.001], ["C", 0.1611, 0.6635, 0.012], ["C", 0.3287, 0.9995, 0.0142], ["C", 0.1632, 0.1658, 0.0152], ["C", 0.3307, 0.5041, 0.011], ["C", 0.4979, 0.8373, 0.0133], ["C", 0.4947, 0.3355, 0.0141], ["C", 0.6644, 0.6674, 0.0142], ["C", 0.8313, 0.9996, 0.0135], ["C", 0.665, 0.1685, 0.0135], ["C", 0.8292, 0.4965, 0.0136], ["C", 0.9948, 0.8291, 0.014], ["C", 0.9997, 0.333, 0.0138], ["Si", 0.1657, 0.6655, 0.0545], ["Si", 0.3322, 0.9995, 0.0556], ["Si", 0.166, 0.1665, 0.0559], ["Si", 0.3332, 0.5016, 0.0541], ["Si", 0.4995, 0.8338, 0.0547], ["Si", 0.4991, 0.3345, 0.0555], ["Si", 0.6663, 0.6667, 0.0551], ["Si", 0.8327, 0.9995, 0.0551], ["Si", 0.6664, 0.1667, 0.0553], ["Si", 0.8328, 0.4994, 0.055], ["Si", 0.9986, 0.832, 0.0553], ["Si", 0.0003, 0.3336, 0.0552], ["C", 0.1667, 0.5, 0.069], ["C", 0.3333, 0.8333, 0.069], ["C", 0.1667, 1.0, 0.069], ["C", 0.3333, 0.3333, 0.069], ["C", 0.5, 0.6667, 0.069], ["C", 0.5, 0.1667, 0.069], ["C", 0.6667, 0.5, 0.069], ["C", 0.8333, 0.8333, 0.069], ["C", 0.6667, 1.0, 0.069], ["C", 0.8333, 0.3333, 0.069], ["C", 0.0, 0.6667, 0.069], ["C", 0.0, 0.1667, 0.069], ["Si", 0.1667, 0.5, 0.1106], ["Si", 0.3333, 0.8333, 0.1106], ["Si", 0.1667, 1.0, 0.1106], ["Si", 0.3333, 0.3333, 0.1106], ["Si", 0.5, 0.6667, 0.1106], ["Si", 0.5, 0.1667, 0.1106], ["Si", 0.6667, 0.5, 0.1106], ["Si", 0.8333, 0.8333, 0.1106], ["Si", 0.6667, 1.0, 0.1106], ["Si", 0.8333, 0.3333, 0.1106], ["Si", 0.0, 0.6667, 0.1106], ["Si", 0.0, 0.1667, 0.1106], ["C", 0.1667, 0.6667, 0.1245], ["C", 0.3333, 0.0, 0.1245], ["C", 0.1667, 0.1667, 0.1245], ["C", 0.3333, 0.5, 0.1245], ["C", 0.5, 0.8333, 0.1245], ["C", 0.5, 0.3333, 0.1245], ["C", 0.6667, 0.6667, 0.1245], ["C", 0.8333, 0.0, 0.1245], ["C", 0.6667, 0.1667, 0.1245], ["C", 0.8333, 0.5, 0.1245], ["C", 0.0, 0.8333, 0.1245], ["C", 0.0, 0.3333, 0.1245], ["Si", 0.1667, 0.6667, 0.1659], ["Si", 0.3333, 0.0, 0.1659], ["Si", 0.1667, 0.1667, 0.1659], ["Si", 0.3333, 0.5, 0.1659], ["Si", 0.5, 0.8333, 0.1659], ["Si", 0.5, 0.3333, 0.1659], ["Si", 0.6667, 0.6667, 0.1659], ["Si", 0.8333, 0.0, 0.1659], ["Si", 0.6667, 0.1667, 0.1659], ["Si", 0.8333, 0.5, 0.1659], ["Si", 0.0, 0.8333, 0.1659], ["Si", 0.0, 0.3333, 0.1659], ["C", 1.0, 0.5, 0.1796], ["C", 0.1667, 0.8333, 0.1796], ["C", 0.0, 0.0, 0.1796], ["C", 0.1667, 0.3333, 0.1796], ["C", 0.3333, 0.6667, 0.1796], ["C", 0.3333, 0.1667, 0.1796], ["C", 0.5, 0.5, 0.1796], ["C", 0.6667, 0.8333, 0.1796], ["C", 0.5, 1.0, 0.1796], ["C", 0.6667, 0.3333, 0.1796], ["C", 0.8333, 0.6667, 0.1796], ["C", 0.8333, 0.1667, 0.1796], ["Si", 1.0, 0.5, 0.2212], ["Si", 0.1667, 0.8333, 0.2212], ["Si", 0.0, 0.0, 0.2212], ["Si", 0.1667, 0.3333, 0.2212], ["Si", 0.3333, 0.6667, 0.2212], ["Si", 0.3333, 0.1667, 0.2212], ["Si", 0.5, 0.5, 0.2212], ["Si", 0.6667, 0.8333, 0.2212], ["Si", 0.5, 1.0, 0.2212], ["Si", 0.6667, 0.3333, 0.2212], ["Si", 0.8333, 0.6667, 0.2212], ["Si", 0.8333, 0.1667, 0.2212], ["C", 0.1667, 0.6667, 0.2351], ["C", 0.3333, 0.0, 0.2351], ["C", 0.1667, 0.1667, 0.2351], ["C", 0.3333, 0.5, 0.2351], ["C", 0.5, 0.8333, 0.2351], ["C", 0.5, 0.3333, 0.2351], ["C", 0.6667, 0.6667, 0.2351], ["C", 0.8333, 0.0, 0.2351], ["C", 0.6667, 0.1667, 0.2351], ["C", 0.8333, 0.5, 0.2351], ["C", 0.0, 0.8333, 0.2351], ["C", 0.0, 0.3333, 0.2351], ["H", 0.1667, 0.6667, 0.2586], ["H", 0.3333, 0.0, 0.2586], ["H", 0.1667, 0.1667, 0.2586], ["H", 0.3333, 0.5, 0.2586], ["H", 0.5, 0.8333, 0.2586], ["H", 0.5, 0.3333, 0.2586], ["H", 0.6667, 0.6667, 0.2586], ["H", 0.8333, 0.0, 0.2586], ["H", 0.6667, 0.1667, 0.2586], ["H", 0.8333, 0.5, 0.2586], ["H", 0.0, 0.8333, 0.2586], ["H", 0.0, 0.3333, 0.2586], ["N", 0.1868, 0.3378, 0.6395], ["Si", 0.6626, 0.6647, 0.8884], ["N", 0.3627, 0.1805, 0.6419], ["Al", 0.042, 0.1661, 0.6534], ["O", 0.3532, 0.1704, 0.8079], ["O", 0.6108, 0.1418, 0.6851], ["O", 0.458, 0.8604, 0.793], ["O", 0.9394, 0.0416, 0.7439], ["Al", 0.0305, 0.4258, 0.8747], ["O", 0.535, 0.8206, 0.6871], ["O", 0.8377, 0.2803, 0.8669], ["O", 0.2711, 0.3104, 0.7528], ["Al", 0.4096, 0.593, 0.8743], ["O", 0.4606, 0.0001, 0.845], ["Al", 0.5829, 0.9316, 0.7158], ["Si", 0.5996, 0.4393, 0.7471], ["O", 0.6109, 0.8444, 0.7487], ["Si", 0.9139, 0.017, 0.7072], ["N", 0.8619, 0.8574, 0.6919], ["O", 0.7396, 0.2662, 0.9236], ["O", 0.7894, 0.0484, 0.8373], ["N", 0.0233, 0.4201, 0.8298], ["O", 0.9913, 0.5513, 0.7378], ["O", 0.5171, 0.5276, 0.9623], ["O", 0.1667, 0.1462, 0.9161], ["Al", 0.8967, 0.1903, 0.7518], ["N", 0.5369, 0.5311, 0.8605], ["Al", 0.1902, 0.3036, 0.7165], ["O", 0.973, 0.4614, 0.9622], ["O", 0.9976, 0.5173, 0.6372], ["O", 0.8869, 0.1596, 0.7895], ["Al", 0.6941, 0.2871, 0.7118], ["O", 0.6328, 0.333, 0.965], ["O", 0.5185, 0.2378, 0.8648], ["O", 0.4985, 0.4935, 0.6375], ["N", 0.5467, 0.551, 0.7584], ["N", 0.0588, 0.1585, 0.6922], ["Al", 0.36, 0.4967, 0.7697], ["Al", 0.509, 0.1739, 0.828], ["N", 0.7445, 0.7799, 0.8028], ["Al", 0.048, 0.6125, 0.8287], ["O", 0.9284, 0.634, 0.6817], ["O", 0.9886, 0.6742, 0.7975], ["Al", 0.4435, 0.0957, 0.6643], ["Si", 0.1776, 0.4026, 0.8301], ["Si", 0.7921, 0.1963, 0.8976], ["O", 0.8633, 0.1629, 0.641], ["Al", 0.386, 0.0482, 0.8752], ["O", 0.2246, 0.4707, 0.8661], ["Al", 0.8629, 0.9965, 0.8081], ["Si", 0.0225, 0.4661, 0.7123], ["N", 0.6821, 0.244, 0.8117], ["Al", 0.1217, 0.7069, 0.6725], ["O", 0.5096, 0.2646, 0.7588], ["Al", 0.6285, 0.691, 0.8349], ["O", 0.0218, 0.5635, 0.8911], ["O", 0.4789, 0.0257, 0.9643], ["Al", 0.9193, 0.617, 0.7628], ["Al", 0.6973, 0.7373, 0.7625], ["O", 0.1603, 0.832, 0.9637], ["O", 0.5082, 0.7666, 0.8486], ["Al", 0.9215, 0.7797, 0.8191], ["O", 0.1587, 0.2986, 0.9641], ["Al", 0.1827, 0.0995, 0.8301], ["Si", 0.157, 0.1545, 0.9506], ["Al", 0.3307, 0.8684, 0.9447], ["O", 0.6366, 0.4139, 0.7138], ["Al", 0.3241, 0.1804, 0.769], ["O", 0.6971, 0.3514, 0.6393], ["O", 0.9389, 0.6774, 0.8488], ["Al", 0.4706, 0.1754, 0.9409], ["Al", 0.9457, 0.761, 0.7086], ["N", 0.0208, 0.9959, 0.9635], ["Al", 0.5056, 0.6897, 0.9458], ["O", 0.7439, 0.2231, 0.745], ["O", 0.3191, 0.1715, 0.9648], ["N", 0.4189, 0.915, 0.7348], ["N", 0.3454, 0.662, 0.6389], ["Si", 0.4354, 0.8042, 0.7599], ["Al", 0.2512, 0.5122, 0.6646], ["N", 0.8263, 0.6523, 0.9617], ["O", 0.7444, 0.4656, 0.7668], ["Al", 0.8486, 0.477, 0.6601], ["O", 0.8413, 0.1762, 0.9649], ["O", 0.3301, 0.6324, 0.7564], ["Al", 0.9304, 0.6586, 0.8884], ["O", 0.7803, 0.0604, 0.7051], ["N", 0.0259, 0.9722, 0.8045], ["N", 0.5249, 0.6728, 0.9068], ["O", 0.2261, 0.715, 0.8362], ["O", 0.8239, 0.6783, 0.636], ["Al", 0.8267, 0.8256, 0.6534], ["Al", 0.5653, 0.3969, 0.8837], ["Al", 0.693, 0.9241, 0.8656], ["O", 0.657, 0.8273, 0.9641], ["O", 0.3569, 0.0751, 0.6976], ["N", 0.1574, 0.5681, 0.6894], ["O", 0.3101, 0.484, 0.8072], ["Al", 0.9848, 0.8157, 0.9491], ["O", 0.5108, 0.3339, 0.9198], ["Al", 0.029, 0.942, 0.7634], ["O", 0.965, 0.2874, 0.9126], ["Al", 0.7885, 0.1799, 0.6747], ["Si", 0.2868, 0.956, 0.7236], ["N", 0.3496, 0.7102, 0.9584], ["Al", 0.1629, 0.9964, 0.8997], ["Al", 0.6741, 0.2766, 0.775], ["N", 0.3494, 0.0046, 0.9149], ["O", 0.6765, 0.8393, 0.6364], ["O", 0.0472, 0.3413, 0.7318], ["N", 0.8652, 0.3609, 0.6909], ["Al", 0.4004, 0.8304, 0.8286], ["O", 0.3212, 0.4126, 0.689], ["N", 0.7351, 0.5636, 0.9018], ["Al", 0.505, 0.8183, 0.6514], ["O", 0.0174, 0.8223, 0.9106], ["O", 0.1707, 0.8214, 0.6409], ["Al", 0.3614, 0.3426, 0.6557], ["O", 0.142, 0.8235, 0.7056], ["Si", 0.8912, 0.3134, 0.9436], ["Al", 0.8379, 0.236, 0.8258], ["O", 0.6949, 0.0263, 0.8951], ["N", 0.8867, 0.76, 0.748], ["O", 0.983, 0.9922, 0.6366], ["N", 0.2125, 0.0218, 0.8621], ["N", 0.7657, 0.8028, 0.8651], ["O", 0.4956, 0.9838, 0.6393], ["N", 0.2121, 0.0105, 0.7505], ["Al", 0.6616, 0.4956, 0.9424], ["O", 0.1348, 0.236, 0.833]]}, "definitions": "The barrier for holes is the channel's valence edge less the insulator's, and that for electrons is the insulator's conduction edge less the channel's. By our own rule, the glass's valence edge passes over one filled level for every 20 anions, which in oxides usually puts it 0.2 to 0.7 eV under the highest, and with nitrogen can put it further. Its conduction edge passes over up to as many empty levels that are spread over fewer than ten atoms.", "run_times": ["r²SCAN and HSE06 on the channel's crystal (8 atoms): 8 s on 16 vCPUs (Intel Xeon).", "melt, quench and vibrations of the glass with PET-MAD, 6 runs (127 atoms): 1,505 to 2,962 s each on 4 vCPUs (AMD EPYC, Intel Xeon).", "r²SCAN relaxation of the glass in the DFT code, 6 runs (127 atoms): 155 to 329 s each on 16 vCPUs (Intel Xeon).", "levels of the glass in the DFT code, once with HSE06 and twice with dielectric-dependent PBE0, 6 runs (127 atoms): 204 to 456 s each on 16 vCPUs (Intel Xeon).", "melt and quench of the insulator on the channel with PET-MAD, 10 runs (298 atoms): 850 to 2,720 s each on 16 vCPUs (AMD EPYC, Intel Xeon).", "r²SCAN relaxation of the stack in the DFT code, 10 runs (394 atoms): 168 to 288 s each on 16 vCPUs (Intel Xeon)."]}